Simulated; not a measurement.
{"material": "amorphous Al₂O₃ on monolayer MoS₂", "family": "amorphous insulators on monolayer channels", "design": {"channel": "MoS2", "host": "Al", "guest": "Al", "share": 0.4, "nitrogen": 0}, "what": "one periodic stack of amorphous Al₂O₃ and monolayer MoS₂, with two interfaces", "formula": "Al54Mo12H8O85S24", "method": "A stack is periodic, with one perfect trigonal prismatic sheet of 12 formula units between the two faces of a film of the insulator. The film was melted and quenched alone by the learned potential PET-MAD, with every mass set to 25 u, and four hydrogens on each face, which extra anions balance (two H₂O in an oxide). Restraints kept it within 21 Å, the anions apart, and each hydrogen on an anion near its face. That potential, with D3's dispersion, laid the sheet on the film and set the stack's height. Then r²SCAN+rVV10 relaxed its atoms for up to about eight steps at Γ, and r²SCAN at one other k-point lined up the sheet and the film's middle by the potentials at their atoms. The insulator's edges are medians over 6 cells of the glass alone, which PET-MAD quenched and r²SCAN relaxed. They are from PBE0 with 1/ε∞ of exact exchange, in one snapshot of PET-MAD's zero-point and 300 K vibrations. The sheet is cut from the 2H crystal, as r²SCAN+rVV10 relaxes that. Its edges are the free sheet's in HSE06, each moved as spin–orbit coupling moves r²SCAN's. The code is our DFT code, but for the crystal, the spin–orbit shifts and the glass's ε∞, which are VASP's.", "check_against_measurements": {"summary": "This method failed its check, against 20 barriers for holes by photoemission on MoS₂ and WS₂ of one or more layers. A change of insulator was 1.31 eV off (root mean square), where 0.5 was allowed and predicting no change gives 1.28. The values were 1.0 eV off, and the worst, one each of TiO₂ and ZnO, 2.5 eV. Three changes of channel on silica were 0.95 eV off, against 0.57. Six conduction edges by internal photoemission were from 0.4 eV too low to 1.4 eV too high. These figures are from before hydrogen was tethered to the anions in the melt. The channel's gap, which the barrier for electrons subtracts, is unchecked, as are the density, the permittivity and the bonds.", "properties": {}}, "caveats": ["The barriers rest on the dipoles of the film's faces, which the potential and the assumed amount of hydrogen set, and the standard errors leave that out. The potential feels no long-range field, and nothing keeps a film unpolarised. So a stack's barriers are for the film's middle, between faces whose own can differ by 2 eV. An insulator that is grown on a sheet may meet it quite differently, and its screening of the sheet's gap isn't included.", "A stack has a gap if r²SCAN gives it over 0.3 eV at its one k-point. The others are averaged in, and the mean is unsound if they are the majority.", "By our own rule, a cell is partly crystallised if its cations' strongest Bragg peak is over half a perfect crystal's. Glassy ones have 0.15 to 0.4 of it, and some lie between.", "The hybrid's gaps of these glasses can miss those of real films by about 2 eV either way. Silica's is 9.9 eV against a measured 8.9 (Afanas'ev and Stesmans, 2000).", "The quick quench leaves defects in some films, such as molecules of water, or silicon with under four anions."], "against_photoemission": "In this design's mean, the insulator's conduction edge over the channel's valence edge is 0.23 eV above one group's measured value, and the barrier for holes is 0.39 eV below one group's measured value. In this design's estimate for four sheets, against channels of more than one layer, the barrier for holes is 0.30 eV above the median of 2 series of measurements (whose values span 0.0 eV).", "this_stack": {"electron_barrier_ev": 3.002, "hole_barrier_ev": 2.16, "r2scan_gap_at_one_k_point_ev": 1.564}, "mean_of_all_stacks": {"electron_barrier_ev": 2.238, "hole_barrier_ev": 2.924, "percent_with_a_gap": 100.0}, "partly_crystallised": false, "strongest_bragg_peak_of_the_cations": 0.191, "closest_pair_across_without_hydrogen": {"atoms": "S–O", "angstrom": 2.84}, "hydrogens_on_no_anion": 0, "quench_ps": 14.1, "structure_from_learned_potential": {"lattice_angstrom": [[11.0, 0.0, 0.0], [-5.5, 9.526, 0.0], [0.0, 0.0, 25.851]], "sites_fractional": [["Mo", 0.1792, 0.6812, 0.0588], ["S", 0.8466, 0.3492, 0.9987], ["S", 0.8477, 0.3507, 0.1193], ["Mo", 0.3456, 0.0152, 0.0591], ["S", 0.0132, 0.6815, 0.9982], ["S", 0.0131, 0.6822, 0.1188], ["Mo", 0.1817, 0.1813, 0.059], ["S", 0.8477, 0.8491, 0.9982], ["S", 0.8485, 0.8487, 0.1177], ["Mo", 0.3459, 0.514, 0.0587], ["S", 0.0161, 0.1833, 0.9998], ["S", 0.0139, 0.1824, 0.1187], ["Mo", 0.5127, 0.8485, 0.0588], ["S", 0.1797, 0.5148, 0.9984], ["S", 0.1789, 0.5142, 0.1183], ["Mo", 0.5134, 0.3499, 0.0593], ["S", 0.181, 0.0154, 0.9984], ["S", 0.1795, 0.0144, 0.1191], ["Mo", 0.6803, 0.6818, 0.0582], ["S", 0.3472, 0.3481, 0.9987], ["S", 0.3466, 0.3488, 0.1193], ["Mo", 0.8477, 0.0155, 0.0587], ["S", 0.5125, 0.6817, 0.9985], ["S", 0.5132, 0.6823, 0.1187], ["Mo", 0.6808, 0.1841, 0.0594], ["S", 0.3465, 0.8491, 0.9992], ["S", 0.3461, 0.8486, 0.1189], ["Mo", 0.8467, 0.5156, 0.0587], ["S", 0.5129, 0.1833, 0.9998], ["S", 0.5128, 0.1827, 0.1193], ["Mo", 0.0148, 0.8487, 0.0581], ["S", 0.6798, 0.5149, 0.9986], ["S", 0.6809, 0.5168, 0.119], ["Mo", 0.013, 0.3492, 0.0587], ["S", 0.6802, 0.0177, 0.9993], ["S", 0.6803, 0.0156, 0.1189], ["O", 0.0679, 0.792, 0.2462], ["O", 0.3363, 0.2899, 0.4122], ["Al", 0.351, 0.4719, 0.7995], ["O", 0.153, 0.1324, 0.8697], ["Al", 0.7649, 0.581, 0.5783], ["O", 0.5727, 0.8727, 0.8922], ["Al", 0.0552, 0.2969, 0.7607], ["Al", 0.799, 0.8999, 0.4388], ["O", 0.0323, 0.5633, 0.3024], ["O", 0.3026, 0.0745, 0.3287], ["O", 0.9662, 0.3503, 0.7187], ["O", 0.363, 0.2478, 0.6016], ["Al", 0.6299, 0.6903, 0.7564], ["O", 0.354, 0.9043, 0.4085], ["Al", 0.7815, 0.0047, 0.7785], ["O", 0.0084, 0.8863, 0.7111], ["O", 0.8244, 0.8968, 0.6037], ["Al", 0.5615, 0.5949, 0.4966], ["Al", 0.6569, 0.4552, 0.2986], ["Al", 0.5215, 0.1975, 0.7101], ["O", 0.8334, 0.0031, 0.5008], ["O", 0.6219, 0.4157, 0.5945], ["O", 0.5507, 0.0142, 0.4869], ["O", 0.429, 0.6034, 0.8505], ["Al", 0.6911, 0.0445, 0.8844], ["O", 0.3653, 0.7245, 0.4633], ["O", 0.0343, 0.7898, 0.355], ["Al", 0.6918, 0.1088, 0.6767], ["Al", 0.563, 0.1432, 0.8237], ["Al", 0.8232, 0.3592, 0.5146], ["Al", 0.0403, 0.8659, 0.4163], ["O", 0.2753, 0.844, 0.303], ["O", 0.5328, 0.0364, 0.7164], ["O", 0.8366, 0.2429, 0.371], ["Al", 0.5357, 0.8729, 0.4492], ["O", 0.7645, 0.4578, 0.355], ["Al", 0.5252, 0.2439, 0.5609], ["O", 0.1176, 0.1664, 0.5282], ["O", 0.1169, 0.0646, 0.6289], ["O", 0.8696, 0.0884, 0.8961], ["Al", 0.4062, 0.608, 0.6804], ["Al", 0.7114, 0.8845, 0.6578], ["O", 0.7949, 0.8499, 0.2302], ["O", 0.2421, 0.6511, 0.2179], ["O", 0.522, 0.3641, 0.702], ["O", 0.952, 0.9921, 0.3952], ["O", 0.678, 0.3761, 0.2441], ["Al", 0.1673, 0.7934, 0.5559], ["O", 0.6666, 0.5794, 0.7908], ["Al", 0.4991, 0.8716, 0.739], ["O", 0.5405, 0.8363, 0.5558], ["Al", 0.4915, 0.4034, 0.6385], ["Al", 0.9886, 0.3639, 0.413], ["O", 0.7072, 0.679, 0.5421], ["Al", 0.48, 0.3088, 0.4472], ["Al", 0.0832, 0.4555, 0.5762], ["O", 0.7322, 0.7529, 0.6997], ["O", 0.0694, 0.7302, 0.4518], ["O", 0.1509, 0.3532, 0.6059], ["O", 0.1243, 0.2456, 0.7049], ["O", 0.628, 0.7755, 0.4715], ["Al", 0.5637, 0.4115, 0.769], ["Al", 0.9204, 0.6895, 0.4904], ["Al", 0.3738, 0.6865, 0.5301], ["O", 0.1721, 0.8754, 0.6151], ["O", 0.6788, 0.2292, 0.5468], ["O", 0.3292, 0.1023, 0.6911], ["O", 0.0227, 0.962, 0.2876], ["O", 0.2915, 0.7768, 0.8774], ["O", 0.1951, 0.6359, 0.5563], ["O", 0.6294, 0.1714, 0.8904], ["O", 0.4006, 0.3398, 0.807], ["O", 0.6745, 0.0704, 0.8155], ["Al", 0.9893, 0.0859, 0.8477], ["O", 0.4312, 0.1922, 0.5014], ["Al", 0.4445, 0.7742, 0.8488], ["Al", 0.9807, 0.1811, 0.5044], ["O", 0.3736, 0.06, 0.831], ["Al", 0.3883, 0.0242, 0.4684], ["O", 0.701, 0.2707, 0.679], ["Al", 0.3026, 0.0509, 0.6252], ["O", 0.7748, 0.0248, 0.7091], ["O", 0.682, 0.0282, 0.6185], ["O", 0.0973, 0.8214, 0.8113], ["O", 0.8882, 0.9251, 0.8091], ["O", 0.8684, 0.7798, 0.4478], ["Al", 0.7169, 0.8513, 0.5439], ["Al", 0.3371, 0.2507, 0.3438], ["O", 0.9779, 0.4384, 0.6297], ["O", 0.8803, 0.6971, 0.6255], ["O", 0.6791, 0.9436, 0.402], ["O", 0.4763, 0.5469, 0.6361], ["O", 0.1205, 0.5358, 0.4092], ["O", 0.152, 0.2051, 0.3471], ["O", 0.4617, 0.0789, 0.5963], ["Al", 0.1524, 0.9111, 0.3032], ["O", 0.179, 0.4113, 0.8018], ["O", 0.5476, 0.2188, 0.4112], ["O", 0.4041, 0.5477, 0.5267], ["Al", 0.5778, 0.0264, 0.5603], ["O", 0.2333, 0.5529, 0.6821], ["O", 0.6161, 0.8352, 0.7801], ["Al", 0.991, 0.0604, 0.3311], ["Al", 0.2781, 0.16, 0.8234], ["Al", 0.101, 0.3857, 0.669], ["O", 0.9364, 0.1628, 0.7991], ["O", 0.1631, 0.0832, 0.7708], ["Al", 0.2139, 0.7093, 0.4304], ["O", 0.8319, 0.0438, 0.3056], ["O", 0.5711, 0.0566, 0.3286], ["Al", 0.3976, 0.9819, 0.3438], ["Al", 0.8744, 0.4234, 0.6861], ["O", 0.5873, 0.2643, 0.7767], ["Al", 0.7242, 0.3113, 0.3938], ["Al", 0.1515, 0.0915, 0.7014], ["O", 0.041, 0.2446, 0.4406], ["O", 0.8584, 0.5571, 0.7127], ["Al", 0.264, 0.8688, 0.8249], ["Al", 0.9073, 0.7958, 0.2561], ["Al", 0.8703, 0.7105, 0.6927], ["O", 0.447, 0.5702, 0.7447], ["Al", 0.0245, 0.9041, 0.7797], ["O", 0.5939, 0.4758, 0.467], ["Al", 0.721, 0.0679, 0.3507], ["O", 0.8527, 0.5326, 0.5298], ["O", 0.4845, 0.384, 0.3165], ["O", 0.2971, 0.8979, 0.5156], ["O", 0.9669, 0.3303, 0.5297], ["Al", 0.1507, 0.1682, 0.4194], ["Al", 0.994, 0.8786, 0.6029], ["O", 0.8434, 0.3699, 0.4479], ["Al", 0.9221, 0.6088, 0.3313], ["O", 0.0107, 0.8069, 0.5416], ["O", 0.3783, 0.8214, 0.7909], ["O", 0.1827, 0.026, 0.4359], ["O", 0.5196, 0.7954, 0.6816], ["Al", 0.1575, 0.6939, 0.2645], ["Al", 0.1903, 0.223, 0.5871], ["O", 0.8018, 0.6381, 0.2903], ["H", 0.705, 0.7818, 0.2166], ["H", 0.2214, 0.5557, 0.2201], ["H", 0.6129, 0.2775, 0.2409], ["H", 0.7986, 0.9768, 0.2762], ["H", 0.9077, 0.1074, 0.9313], ["H", 0.2849, 0.7877, 0.9142], ["H", 0.51, 0.6097, 0.8678], ["H", 0.5877, 0.1861, 0.9214]]}, "structure_after_r2scan": {"lattice_angstrom": [[11.0, 0.0, 0.0], [-5.5, 9.526, 0.0], [0.0, 0.0, 25.851]], "sites_fractional": [["Mo", 0.2042, 0.685, 0.0607], ["S", 0.87, 0.3525, 0.0004], ["S", 0.8721, 0.3537, 0.1217], ["Mo", 0.3705, 0.0189, 0.0612], ["S", 0.0377, 0.685, 1.0], ["S", 0.0384, 0.6859, 0.121], ["Mo", 0.2053, 0.1856, 0.0607], ["S", 0.8715, 0.8527, 0.9996], ["S", 0.8733, 0.8529, 0.1201], ["Mo", 0.3708, 0.5188, 0.0606], ["S", 0.0391, 0.1862, 0.0007], ["S", 0.0377, 0.1857, 0.121], ["Mo", 0.5372, 0.8523, 0.0608], ["S", 0.2044, 0.5189, 0.9998], ["S", 0.2033, 0.5175, 0.1203], ["Mo", 0.5382, 0.3544, 0.0616], ["S", 0.2057, 0.0195, 0.0], ["S", 0.2037, 0.0185, 0.1214], ["Mo", 0.7049, 0.6864, 0.0604], ["S", 0.3721, 0.3529, 0.0005], ["S", 0.3705, 0.3528, 0.1216], ["Mo", 0.8712, 0.019, 0.0605], ["S", 0.5373, 0.6858, 0.0002], ["S", 0.5379, 0.6859, 0.1212], ["Mo", 0.7049, 0.1871, 0.0616], ["S", 0.3707, 0.8527, 0.0008], ["S", 0.3702, 0.8517, 0.1213], ["Mo", 0.871, 0.5194, 0.0608], ["S", 0.5373, 0.1875, 0.002], ["S", 0.5374, 0.1864, 0.122], ["Mo", 0.0387, 0.8526, 0.06], ["S", 0.7042, 0.5193, 0.0005], ["S", 0.7056, 0.5213, 0.1217], ["Mo", 0.0372, 0.3525, 0.0603], ["S", 0.7031, 0.0208, 0.0009], ["S", 0.7048, 0.0189, 0.1214], ["O", 0.0595, 0.7976, 0.2437], ["O", 0.3296, 0.2891, 0.4126], ["Al", 0.346, 0.4695, 0.7996], ["O", 0.1504, 0.1316, 0.8695], ["Al", 0.7552, 0.5774, 0.5777], ["O", 0.5771, 0.8743, 0.8921], ["Al", 0.0499, 0.2948, 0.7603], ["Al", 0.7934, 0.8985, 0.4387], ["O", 0.025, 0.5676, 0.2986], ["O", 0.2962, 0.0778, 0.3283], ["O", 0.9603, 0.3482, 0.7187], ["O", 0.3538, 0.2433, 0.6008], ["Al", 0.623, 0.6871, 0.7562], ["O", 0.3367, 0.9012, 0.4074], ["Al", 0.7763, 0.0015, 0.7782], ["O", 0.0027, 0.8819, 0.7116], ["O", 0.8178, 0.8947, 0.6033], ["Al", 0.5524, 0.5922, 0.4966], ["Al", 0.65, 0.4592, 0.2983], ["Al", 0.5153, 0.1946, 0.709], ["O", 0.8253, 0.0008, 0.5008], ["O", 0.6129, 0.411, 0.5937], ["O", 0.5368, 0.0107, 0.4858], ["O", 0.4277, 0.6042, 0.8494], ["Al", 0.6924, 0.0469, 0.8844], ["O", 0.3589, 0.7246, 0.4618], ["O", 0.027, 0.793, 0.3533], ["Al", 0.6863, 0.1071, 0.6751], ["Al", 0.5598, 0.1415, 0.8233], ["Al", 0.8155, 0.3579, 0.5136], ["Al", 0.035, 0.865, 0.4157], ["O", 0.2669, 0.8483, 0.3007], ["O", 0.527, 0.0345, 0.7149], ["O", 0.8301, 0.2441, 0.3705], ["Al", 0.531, 0.8719, 0.4497], ["O", 0.7615, 0.464, 0.3535], ["Al", 0.5169, 0.2405, 0.5592], ["O", 0.1081, 0.1613, 0.5278], ["O", 0.1088, 0.0603, 0.6287], ["O", 0.8717, 0.0934, 0.896], ["Al", 0.3991, 0.6041, 0.6799], ["Al", 0.7046, 0.8815, 0.6571], ["O", 0.7838, 0.8513, 0.2291], ["O", 0.2386, 0.6625, 0.2152], ["O", 0.516, 0.361, 0.7014], ["O", 0.9507, 0.9942, 0.3962], ["O", 0.6675, 0.3776, 0.2435], ["Al", 0.1565, 0.7866, 0.557], ["O", 0.6619, 0.5774, 0.79], ["Al", 0.493, 0.8703, 0.7372], ["O", 0.5313, 0.8342, 0.5546], ["Al", 0.483, 0.3984, 0.6378], ["Al", 0.9839, 0.3631, 0.4124], ["O", 0.6957, 0.6755, 0.5431], ["Al", 0.4754, 0.3075, 0.4463], ["Al", 0.0748, 0.4508, 0.5755], ["O", 0.7268, 0.7518, 0.7001], ["O", 0.0614, 0.7263, 0.45], ["O", 0.142, 0.3486, 0.6055], ["O", 0.1182, 0.2423, 0.7047], ["O", 0.6217, 0.773, 0.4714], ["Al", 0.5596, 0.409, 0.7683], ["Al", 0.9144, 0.6866, 0.4893], ["Al", 0.3641, 0.6847, 0.5287], ["O", 0.1625, 0.8701, 0.6157], ["O", 0.6709, 0.2266, 0.5452], ["O", 0.3228, 0.0998, 0.6904], ["O", 0.0148, 0.9659, 0.2869], ["O", 0.3015, 0.7811, 0.877], ["O", 0.1856, 0.6311, 0.5559], ["O", 0.6282, 0.1712, 0.89], ["O", 0.3968, 0.3383, 0.8067], ["O", 0.6707, 0.0678, 0.8154], ["Al", 0.9875, 0.0858, 0.8467], ["O", 0.4228, 0.1879, 0.4995], ["Al", 0.4556, 0.7806, 0.8451], ["Al", 0.9724, 0.1782, 0.5042], ["O", 0.3709, 0.059, 0.8315], ["Al", 0.366, 0.0145, 0.4684], ["O", 0.696, 0.269, 0.6783], ["Al", 0.2945, 0.0462, 0.6245], ["O", 0.7652, 0.0202, 0.709], ["O", 0.6755, 0.0254, 0.6172], ["O", 0.095, 0.8213, 0.8135], ["O", 0.8843, 0.9233, 0.8091], ["O", 0.8627, 0.7791, 0.4475], ["Al", 0.7084, 0.8486, 0.5434], ["Al", 0.3316, 0.2544, 0.3439], ["O", 0.9723, 0.4363, 0.6296], ["O", 0.8702, 0.6931, 0.6254], ["O", 0.6749, 0.9447, 0.4029], ["O", 0.4691, 0.5427, 0.6359], ["O", 0.1167, 0.5339, 0.4068], ["O", 0.146, 0.2064, 0.3474], ["O", 0.4544, 0.0767, 0.5955], ["Al", 0.1459, 0.9167, 0.3017], ["O", 0.1735, 0.4064, 0.8022], ["O", 0.5467, 0.2277, 0.4075], ["O", 0.3934, 0.5455, 0.5251], ["Al", 0.569, 0.024, 0.5586], ["O", 0.2267, 0.5493, 0.6822], ["O", 0.6073, 0.8312, 0.7813], ["Al", 0.9847, 0.0628, 0.3317], ["Al", 0.2752, 0.1581, 0.8231], ["Al", 0.094, 0.3831, 0.6685], ["O", 0.931, 0.1596, 0.7982], ["O", 0.1589, 0.0801, 0.7708], ["Al", 0.2072, 0.7072, 0.4282], ["O", 0.8245, 0.0441, 0.307], ["O", 0.56, 0.0476, 0.3281], ["Al", 0.3878, 0.9813, 0.3434], ["Al", 0.8688, 0.4214, 0.6858], ["O", 0.5824, 0.2613, 0.776], ["Al", 0.7231, 0.319, 0.3927], ["Al", 0.1458, 0.0885, 0.7012], ["O", 0.0346, 0.2438, 0.4407], ["O", 0.8529, 0.5545, 0.7132], ["Al", 0.2622, 0.8666, 0.8257], ["Al", 0.8992, 0.8008, 0.255], ["Al", 0.8637, 0.7071, 0.6926], ["O", 0.4405, 0.5678, 0.7445], ["Al", 0.0207, 0.9005, 0.7801], ["O", 0.5875, 0.4732, 0.4684], ["Al", 0.7121, 0.0677, 0.3515], ["O", 0.845, 0.5307, 0.5295], ["O", 0.4768, 0.3898, 0.3158], ["O", 0.2855, 0.8915, 0.5169], ["O", 0.9579, 0.3268, 0.5293], ["Al", 0.1442, 0.1655, 0.4197], ["Al", 0.9846, 0.8746, 0.6023], ["O", 0.8407, 0.374, 0.4472], ["Al", 0.9169, 0.6135, 0.3288], ["O", 0.0016, 0.8024, 0.5414], ["O", 0.3749, 0.8219, 0.7894], ["O", 0.1788, 0.0234, 0.4373], ["O", 0.5138, 0.7913, 0.6813], ["Al", 0.1498, 0.7004, 0.2618], ["Al", 0.181, 0.218, 0.5867], ["O", 0.7942, 0.6417, 0.2886], ["H", 0.6892, 0.7808, 0.2208], ["H", 0.2368, 0.5755, 0.2212], ["H", 0.6064, 0.2778, 0.2413], ["H", 0.7923, 0.9805, 0.2768], ["H", 0.9117, 0.1121, 0.9307], ["H", 0.3045, 0.7969, 0.9138], ["H", 0.5031, 0.6049, 0.8689], ["H", 0.5866, 0.187, 0.9207]]}, "definitions": "The barrier for holes is the channel's valence edge less the insulator's, and that for electrons is the insulator's conduction edge less the channel's. By our own rule, the glass's valence edge passes over one filled level for every 20 anions, which in oxides usually puts it 0.2 to 0.7 eV under the highest, and with nitrogen can put it further. Its conduction edge passes over up to as many empty levels that are spread over fewer than ten atoms.", "run_times": ["r²SCAN and HSE06 on the channel in our DFT code, 2 runs (3 to 12 atoms): 8 to 30 s each on 16 vCPUs (AMD EPYC, Intel Xeon).", "melt, quench and vibrations of the glass with PET-MAD, 6 runs (125 atoms): 1,840 to 2,189 s each on 4 vCPUs (Intel Xeon).", "r²SCAN relaxation of the glass in our DFT code, 6 runs (125 atoms): 111 to 282 s each on 16 vCPUs (AMD EPYC, Intel Xeon).", "levels of the glass in our DFT code, once with HSE06 and twice with dielectric-dependent PBE0, 6 runs (125 atoms): 141 to 354 s each on 16 vCPUs (AMD EPYC, Intel Xeon).", "melt and quench of the film with PET-MAD, 16 runs (147 atoms): 1,291 to 2,036 s each on 4 vCPUs (AMD EPYC, Intel Xeon).", "relaxation of the sheet on the film with PET-MAD and D3, 16 runs (183 atoms): 588 to 956 s each on 4 vCPUs (AMD EPYC).", "r²SCAN+rVV10 relaxation of the stack in our DFT code, 16 runs (183 atoms): 47 to 216 s each on 16 vCPUs (AMD EPYC, Intel Xeon)."]}